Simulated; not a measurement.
{"formula": "MgNi3C", "space_group": "Pm-3m", "property": "shifts of the vibrations at Γ with pressure", "method": {"name": "harmonic modes at Γ, from force constants by displacements in r²SCAN, in cells with 2% less and more volume, with the shape and atoms relaxed, in the same magnetic order", "program": "The DFT code, with our own scripts for the modes and their slopes", "known_error": "In our only test on a metal, Sb, the slope was nearly twice the measured one, while in 14 insulators without moments, half of 62 measured slopes, all under 10 cm⁻¹ per GPa, were met within 0.4."}, "notes": ["A Grüneisen parameter is −d ln ν/d ln V, and a slope is that times the frequency over the bulk modulus, both at zero pressure and 0 K.", "In our tests, two codes' Grüneisen parameters differed by up to 0.15 for lines above 170 cm⁻¹, and mostly by up to 0.4 for those from 90 to 150, and none under 90 was compared. For a line near 90 cm⁻¹ that pressure softens fast, they were −5.9 and −4.4.", "In our tests on 20 non-magnetic metals in r²SCAN, 1.5 times the k-points along each axis changed the highest line's Grüneisen parameter by 3% or less in 18, and by 10 and 14% in the other two.", "The k-points can move a metal's low modes far: in our tests a denser mesh raised one by half in one metal, and made a large imaginary one real in another."], "caution": "Some of these results are doubtful; see the notes after them.", "values": {"highest_mode_slope_cm-1_per_GPa": 6.5, "highest_mode_gruneisen_parameter": 2.14, "least_gruneisen_parameter_of_modes_from_50_cm-1": 0.2, "modes": [{"frequency_cm-1": 144, "symmetry": "T1u", "allowed_in": "infrared", "gruneisen_parameter": 0.2, "slope_cm-1_per_GPa": 0.2, "kinetic_energy_and_motion": "Ni 78%"}, {"frequency_cm-1": 178, "symmetry": "T2u", "allowed_in": "neither Raman nor infrared", "gruneisen_parameter": 1.24, "slope_cm-1_per_GPa": 1.2, "kinetic_energy_and_motion": "Ni 100%"}, {"frequency_cm-1": 286, "symmetry": "T1u", "allowed_in": "infrared", "gruneisen_parameter": 1.68, "slope_cm-1_per_GPa": 2.6, "kinetic_energy_and_motion": "Mg 81%, Ni 19%"}, {"frequency_cm-1": 574, "symmetry": "T1u", "allowed_in": "infrared", "gruneisen_parameter": 2.14, "slope_cm-1_per_GPa": 6.5, "kinetic_energy_and_motion": "C 80%, Ni 20%; stretches Ni–C"}], "bulk_modulus_GPa": 188}, "measured": ["Measured: bulk modulus 156.9 GPa (powder, synchrotron XRD in a diamond anvil cell to 32 GPa)."], "structure": {"cell": {"a": 3.784}, "sites": [["Mg", "1a", 0, 0, 0], ["Ni", "3c", 0, 0.5, 0.5], ["C", "1b", 0.5, 0.5, 0.5]], "relaxed_in": "r²SCAN", "starting_structure": "a calculated one from the Materials Project"}, "ground_state": {"method": "r²SCAN", "program": "dft", "energy_above_hull_meV_per_atom": 53, "magnetic_order": "ferromagnetic", "kind_of_order_is_decided_in_this_method": false}, "notes_on_the_results": {"notes": ["If it's really a metal, free electrons largely hide the infrared lines.", "A separate calculation of its harmonic spectrum, by frozen waves, found no imaginary mode at its own wavevectors.", "The remaining notes are on the crystal's structure and ground state.", "The magnetic order is undecided, since the lowest states are too close to rank with confidence. DFT often gives a metal weak moments that the real one lacks, so this one's may not be real."]}, "run_times": {"this_property": ["r²SCAN relaxation in a fixed cell, 3 runs (5 atoms, 1,458 k-points, spin-polarised, 1 step): 12 to 13 s each on 4 vCPUs (AMD EPYC), summing to 38 s.", "r²SCAN finite-difference Γ-point phonons with their ground state, 3 runs (5 atoms, 1,458 k-points, spin-polarised): 61 to 62 s each on 16 vCPUs (AMD EPYC), summing to 3.1 min.", "Together these used 52 vCPU-minutes."]}}